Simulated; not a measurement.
{"series": "Ba on In's site in different crystals, at a charge of −1, as a scatterer of heat", "what_changes": "the host, in order of its own conductivity", "about": "These values are gathered from the members' own records, and the series may have further members that aren't given here. A pair of members is compared in the methods that have both. The methods disagree on it if two put it in opposite orders, each by more than any stated margin, and it's otherwise too close to tell if one is within that margin. Signs are counted likewise. A percentage is null where the mean size is within the margin. Agreement between methods doesn't show that they're right.", "quantities": [{"quantity": "the thermal resistivity that 1e20 defects per cm³ add at 300 K, in m K/kW", "methods_and_checks": ["Each value is from VASP's force constants in that method, our T-matrix for one defect, and phono3py's Boltzmann equation, with our own sum over the three lowest branches. HSE06 and PBEsol take part of their force constants from r²SCAN, so the three aren't independent. Scattering by free carriers is left out, and for dopants that give them the measured added resistivity is typically four times r²SCAN's. For other impurities r²SCAN's is typically off by a factor of 1.6, either way. Both missed our pass mark of 1.5. Defects nearly always lower the conductivity, so the tally of signs says little here."], "members": [{"member": "In2O3", "note": "It's rough in HSE06 and PBEsol, for a reason that its own record gives. It's at 8a (0, 0, 0).", "r²SCAN": 25.7, "HSE06": 21.4, "PBEsol": 26.7}, {"member": "ordered InGaZnO4", "r²SCAN": 8.87, "HSE06": 8.03, "PBEsol": 9.41}, {"member": "InP", "note": "It's rough in r²SCAN, for a reason that its own record gives.", "r²SCAN": 40.5}], "agreement": {"all methods": {"on_each_member's_sign": {"agree": 2, "disagree": 0}, "on_each_pair's_order": {"agree": 1, "disagree": 0}}, "HSE06 against r²SCAN": {"on_each_member's_sign": {"agree": 2, "disagree": 0}, "on_each_pair's_order": {"agree": 1, "disagree": 0}, "mean_difference": -2.57, "mean_absolute_difference_as_percent_of_the_mean_size": 14.9, "mean_absolute_difference_in_changes_between_members_as_percent_of_their_mean_size": 20.6}, "PBEsol against r²SCAN": {"on_each_member's_sign": {"agree": 2, "disagree": 0}, "on_each_pair's_order": {"agree": 1, "disagree": 0}, "mean_difference": 0.77, "mean_absolute_difference_as_percent_of_the_mean_size": 4.5, "mean_absolute_difference_in_changes_between_members_as_percent_of_their_mean_size": 2.7}}}, {"quantity": "the fall in the conductivity, as a mean over directions, at 300 K with 1e20 defects per cm³, in per cent", "methods_and_checks": ["Each value is from VASP's force constants in that method, our T-matrix for one defect, and phono3py's Boltzmann equation, with our own sum over the three lowest branches. HSE06 and PBEsol take part of their force constants from r²SCAN, so the three aren't independent. Scattering by free carriers is left out, and for dopants that give them the measured added resistivity is typically four times r²SCAN's. For other impurities r²SCAN's is typically off by a factor of 1.6, either way. Both missed our pass mark of 1.5. Defects nearly always lower the conductivity, so the tally of signs says little here."], "members": [{"member": "In2O3", "note": "It's rough in HSE06 and PBEsol, for a reason that its own record gives. It's at 8a (0, 0, 0).", "r²SCAN": 24.9, "HSE06": 20.8, "PBEsol": 24.6}, {"member": "ordered InGaZnO4", "r²SCAN": 17.9, "HSE06": 17.0, "PBEsol": 18.0}, {"member": "InP", "note": "It's rough in r²SCAN, for a reason that its own record gives.", "r²SCAN": 72.0}], "agreement": {"margin": 1.0, "all methods": {"on_each_member's_sign": {"agree": 2, "disagree": 0}, "on_each_pair's_order": {"agree": 1, "disagree": 0}}, "HSE06 against r²SCAN": {"on_each_member's_sign": {"agree": 2, "disagree": 0}, "on_each_pair's_order": {"agree": 1, "disagree": 0}, "mean_difference": -2.5, "mean_absolute_difference_as_percent_of_the_mean_size": 11.7, "mean_absolute_difference_in_changes_between_members_as_percent_of_their_mean_size": 45.7}, "PBEsol against r²SCAN": {"on_each_member's_sign": {"agree": 2, "disagree": 0}, "on_each_pair's_order": {"agree": 1, "disagree": 0}, "mean_difference": -0.1, "mean_absolute_difference_as_percent_of_the_mean_size": 0.9, "mean_absolute_difference_in_changes_between_members_as_percent_of_their_mean_size": 5.7}}}, {"quantity": "the guest's mean stiffness against being moved alone, as a change in per cent from that of the atom that it replaces", "methods_and_checks": ["Each value is from VASP's force constants in that method, our T-matrix for one defect, and phono3py's Boltzmann equation, with our own sum over the three lowest branches. HSE06 and PBEsol take part of their force constants from r²SCAN, so the three aren't independent. Scattering by free carriers is left out, and for dopants that give them the measured added resistivity is typically four times r²SCAN's. For other impurities r²SCAN's is typically off by a factor of 1.6, either way. Both missed our pass mark of 1.5."], "members": [{"member": "In2O3", "note": "It's rough in HSE06 and PBEsol, for a reason that its own record gives. It's at 8a (0, 0, 0).", "r²SCAN": -32.0, "HSE06": -33.0, "PBEsol": -32.0}, {"member": "ordered InGaZnO4", "r²SCAN": -30.0, "HSE06": -30.0, "PBEsol": -30.0}, {"member": "InP", "note": "It's rough in r²SCAN, for a reason that its own record gives.", "r²SCAN": -27.0}], "agreement": {"margin": 2.0, "all methods": {"on_each_member's_sign": {"agree": 2, "disagree": 0}, "on_each_pair's_order": {"agree": 0, "disagree": 0, "too_close_to_tell": 1}}, "HSE06 against r²SCAN": {"on_each_member's_sign": {"agree": 2, "disagree": 0}, "on_each_pair's_order": {"agree": 0, "disagree": 0, "too_close_to_tell": 1}, "mean_difference": -0.5, "mean_absolute_difference_as_percent_of_the_mean_size": 1.6, "mean_absolute_difference_in_changes_between_members_as_percent_of_their_mean_size": null}, "PBEsol against r²SCAN": {"on_each_member's_sign": {"agree": 2, "disagree": 0}, "on_each_pair's_order": {"agree": 0, "disagree": 0, "too_close_to_tell": 1}, "mean_difference": 0.0, "mean_absolute_difference_as_percent_of_the_mean_size": 0.0, "mean_absolute_difference_in_changes_between_members_as_percent_of_their_mean_size": null}}}]}